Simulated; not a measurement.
{"formula": "Na2MgGeO4", "space_group": "Pc", "property": "Pockels effect", "method": {"name": "r²SCAN perturbation theory for χ⁽²⁾, the Raman tensors, the Born charges and the vibrations at Γ, in a clamped cell at 0 K and at low optical frequency", "program": "The DFT code, with our own scripts for combining those by Veithen, Gonze and Ghosez's formula", "known_error": "In our tests on ten bulk crystals with gaps over 1.5 eV in r²SCAN, a main entry was typically 16% from the measured one and 0.6 to 1.3 times it, but three or four times off against films of AlN and GaN, and other entries were rougher."}, "notes": ["r is in Voigt's notation, with x along a, y along b and z normal to both. Symmetry gives the entries that aren't listed, and all change sign in the inverted crystal.", "Each largest value is over all polarisations of the light and directions of the field. The field's sense, which isn't given, is the one that makes r positive, and its parts' signs follow that.", "A field E changes the refractive index n by −n³rE/2.", "The electrons' and the ions' parts are given for the six largest entries only.", "The remaining notes are on the crystal's structure and ground state.", "The gap in r²SCAN is typically 20 to 30% too narrow, by our tests."], "values": {"largest_r_pm_per_V": 1.2, "largest_n3r_pm_per_V": 5.03, "largest_n3r_over_the_permittivity_along_the_field_pm_per_V": 0.85, "of_the_largest_r": {"light_polarised": "at θ = 82° from z and φ = 180° from x", "field": "at θ = 87° from z and φ = 180° from x", "electrons_part_pm_per_V": 0.24, "ions_part_pm_per_V": 0.96, "clamped_permittivity_along_the_field": 5.93, "vibrations_that_give_most": [{"frequency_cm-1": 738, "part_pm_per_V": 0.31, "kinetic_energy": "85% on O and 13% on Ge"}, {"frequency_cm-1": 333, "part_pm_per_V": -0.21, "kinetic_energy": "46% on O, 31% on Ge and 21% on Mg"}, {"frequency_cm-1": 205, "part_pm_per_V": 0.2, "kinetic_energy": "86% on Na"}]}, "r_pm_per_V": {"r11": -1.15, "r31": 0.61, "r53": 0.51, "r62": 0.4, "r21": 0.39, "r51": 0.29, "r42": -0.26, "r23": -0.26, "r13": 0.21, "r33": 0.11}, "electrons_parts_pm_per_V": {"r11": -0.19, "r31": 0.06, "r53": 0.06, "r62": 0.0, "r21": 0.0, "r51": 0.16}, "ions_parts_pm_per_V": {"r11": -0.96, "r31": 0.55, "r53": 0.45, "r62": 0.4, "r21": 0.39, "r51": 0.13}, "refractive_indices_for_light_polarised": {"at θ = 1° from z and φ = 0° from x": 1.602, "along a": 1.613, "along b": 1.615}}, "structure": {"cell": {"a": 5.33, "b": 5.625, "c": 8.89, "beta": 126.78}, "sites": [["Na", "2a", 0, 0.1731, 0], ["Na", "2a", 0.2534, 0.3204, 0.7554], ["Mg", "2a", 0.7367, 0.3165, 0.2499], ["Ge", "2a", 0.4853, 0.1833, 0.5027], ["O", "2a", 0.1305, 0.2072, 0.4749], ["O", "2a", 0.4243, 0.2938, 0.2982], ["O", "2a", 0.5942, 0.1187, 0.031], ["O", "2a", 0.7715, 0.3477, 0.704]], "relaxed_in": "r²SCAN", "starting_structure": "a calculated one from the Materials Cloud three-dimensional crystals database, as copied in the data set Massive Atomic Diversity"}, "ground_state": {"method": "r²SCAN", "program": "dft", "energy_above_hull_meV_per_atom": 0, "magnetic_order": "none"}, "notes_on_the_results": {"notes": ["The electrons' response keeps r²SCAN's own gap, which is about 4.1 eV on its k-mesh, though a mesh can miss the band edges. The cell is clamped, as above its acoustic resonances, so the part that a piezoelectric strain adds is left out.", "The product n³r is largest for about the same light and field as r.", "The ratio of n³r to the clamped permittivity along the field is largest for about the same light and field as r."]}, "run_times": {"this_property": ["r²SCAN DFPT Raman tensors and χ⁽²⁾ with their ground state (16 atoms, 18 k-points, 75-point k-mesh for the density and further k-points of its own for the field's response): 81 s on 16 vCPUs (AMD EPYC).", "r²SCAN DFPT Γ-point phonons, permittivity and Born charges with their ground state (16 atoms, 48 k-points, further k-points of its own for the field's response): 2.4 min on 4 vCPUs (Intel Xeon 6975P-C).", "Together these used 31 vCPU-minutes."]}}